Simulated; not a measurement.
{"formula": "TlPd2F5", "space_group": "Imma", "property": "electric field gradients and quadrupole couplings", "method": {"name": "r²SCAN", "program": "dft", "known_error": "In our tests on 74 crystals, none a known magnet or with a U, 83 quadrupole couplings lay typically 10% from the measured ones, but small ones can be far off, and in four salts with nearly degenerate d orbitals Fe's Mössbauer splittings were mostly 1.6 to 3 times too large."}, "notes": ["The gradients are for atoms at rest. Vzz is the tensor's principal value of largest size. A site's number counts its element's sites in the structure's order.", "Spin–orbit coupling is left out, which can move the gradients at and beside Tl. In our tests it moved some heavy elements' by next to nothing, and Bi's in Bi₂Se₃ by over half.", "We haven't compared a gradient at Tl with measurement, so the known error doesn't cover it.", "The gradients are those of the magnetic state, whose order, uneven filling of the orbitals or slight distortion can give a site a gradient or an asymmetry that the structure's symmetry forbids. Where it makes a site's atoms differ, the largest is given.", "The remaining notes are on the crystal's structure and ground state.", "r²SCAN can choose the wrong magnetic order, or give one to a crystal that really has none."], "caution": "Some of these results are doubtful; see the notes after them.", "values": {"sites": {"Tl": {"Vzz_1e21_V_per_m2": 4.63, "asymmetry": 0.95}, "Pd1": {"Vzz_1e21_V_per_m2": null}, "Pd2": {"Vzz_1e21_V_per_m2": null}, "F1": {"Vzz_1e21_V_per_m2": 10.5, "asymmetry": 0.4, "Vzz_axis": "along b"}, "F2": {"Vzz_1e21_V_per_m2": 13.5, "asymmetry": 0.58, "Vzz_axis": "at 12° to its shortest bond (to Pd)"}}}, "structure": {"cell": {"a": 6.254, "b": 7.756, "c": 10.651}, "sites": [["Tl", "4e", 0, 0.25, 0.6026], ["Pd", "4a", 0, 0, 0], ["Pd", "4c", 0.25, 0.25, 0.25], ["F", "4e", 0, 0.25, 0.9114], ["F", "16j", 0.2323, 0.0708, 0.3809]], "relaxed_in": "r²SCAN", "starting_structure": "a calculated one, made by putting other elements into a structure from the Materials Project or the Crystallography Open Database and relaxing it with the learned potential PET-OMat"}, "ground_state": {"method": "r²SCAN", "program": "dft", "energy_above_hull_meV_per_atom": 11, "magnetic_order": "antiferromagnetic"}, "notes_on_the_results": {"notes": ["In 10²¹ V/m², Vzz comes out as −4.33 (asymmetry 0.19) at Pd1 and −26.9 (asymmetry 0.00) at Pd2. That isn't given as a value, since it's what is left of large parts that cancel, on which our codes have disagreed.", "By Löwdin's projections, F1's p orbital along the axis of Vzz holds 1.79 electrons, and the two across it 1.93 each on average; F2's p orbital along the axis of Vzz holds 1.74 electrons, and the two across it 1.93 each on average. These counts move charge from anions to cations, so they compare only between sites with like neighbours, and to about 0.03 electron. In our tests an imbalance of under 0.2 electron followed the gradient poorly.", "Where the asymmetry is near 1, Vzz's sign and axis say little.", "The remaining notes are on the crystal's structure and ground state.", "Without a U, the gap in r²SCAN of a compound with moments on an open d shell can be several times too narrow."]}, "run_times": {"this_property": ["r²SCAN single point with electric field gradients (16 atoms, 144 k-points, spin-polarised): 24 s on 16 vCPUs (AMD EPYC).", "r²SCAN single point (16 atoms, 144 k-points, spin-polarised): 22 s on 16 vCPUs (AMD EPYC).", "Together these used 12 vCPU-minutes."]}}